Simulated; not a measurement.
{"formula": "AsI", "space_group": "C2/m", "property": "relaxed structure and formation energy", "method": {"name": "r²SCAN+rVV10", "program": "dft", "known_error": "On crystals of molecules or chains in our tests, it missed measured formation enthalpies by 0.07 eV per atom and volumes by 3% on average. Its competing phases and elements may have used any of our builds. Put on one zero, their energies agreed within 0.13 meV per atom in nine of ten, but about one magnetic run in fifty ended in another state."}, "notes": ["The values with spin–orbit coupling rest on a further run, with no atom moved. All the others leave it out.", "The hull is built from a list of measured and predicted phases of these elements, in the same method. Most of those were relaxed by a learned potential and then loosely by DFT, which in a few left the potential's cell as it was.", "A label such as As1 counts that element's sites, in the structure's order."], "caution": "Some of these results are doubtful; see the notes after them.", "values": {"formation_energy_eV_per_atom": -0.091, "energy_above_hull_meV_per_atom": 40, "cohesive_energy_eV_per_atom": 2.35, "band_gap_eV": 0.98, "gap_is_direct": true, "least_direct_gap_eV": 0.98, "density_g_per_cm3": 5.16, "volume_Å3_per_atom": 32.5, "magnetic_order": "none", "formation_energy_with_spin_orbit_eV_per_atom": -0.086, "band_gap_with_spin_orbit_eV": 0.88, "least_direct_gap_with_spin_orbit_eV": 0.88, "dimensions_of_bonding": 1, "is_polar": false, "nearest_neighbours_Å": {"As–As": 2.53, "As–I": 2.85}, "neighbours": {"As1": "3 As (1 at 2.53 and 2 at 2.55 Å)", "As2": "1 As at 2.53 Å and 4 I (2 at 2.85 and 2 at 2.87 Å)", "I1": "2 As at 2.87 Å (86° apart)", "I2": "2 As at 2.85 Å (86° apart)"}, "lowest_mixture_of_other_formulas": [{"formula": "AsI3", "space_group": "R-3", "share_of_atoms": 0.667, "formation_energy_eV_per_atom": -0.198, "structure_is_from": "the Materials Project"}, {"formula": "As", "share_of_atoms": 0.333}], "energy_above_that_mixture_meV_per_atom": 40}, "structure": {"cell": {"a": 14.281, "b": 3.897, "c": 9.616, "beta": 103.7}, "sites": [["As", "4i", 0.1931, 0, 0.0044], ["As", "4i", 0.2085, 0, 0.2722], ["I", "4i", 0.1432, 0, 0.6285], ["I", "4i", 0.4409, 0, 0.7832]], "relaxed_in": "r²SCAN+rVV10", "before_relaxation": {"source": "a calculated one from the Alexandria database", "space_group": "C2/m", "cell": {"a": 15.991, "b": 3.944, "c": 10.068, "beta": 96.25}, "sites": [["As", "4i", 0.1989, 0, 0.0103], ["As", "4i", 0.2059, 0, 0.2652], ["I", "4i", 0.1656, 0, 0.6594], ["I", "4i", 0.4252, 0, 0.775]]}}, "notes_on_the_results": {"notes": ["DFT reaches this structure both by itself and after a learned potential has taken the relaxation's first steps. No distortion of lower symmetry was looked for, except any that an order of spins or orbitals brings, so the crystal may be unstable against one.", "Through its 4 I, As2 shares edges with 2 As.", "The strongest bonds, judged by their lengths, form chains, and the shortest contact between those is As–I at 3.76 Å.", "The formation energy is relative to grey As and solid I₂.", "Another structure of this formula, one built by analogy with a form of BiI, in space group C2/m too, lies 5 meV per atom above the crystal, which counts as a tie, and has nearly the same volume.", "No moments survive from a start with parallel spins.", "The band gap is direct, at the zone-boundary point k = (1, 0, 0). Here k is in the reciprocal axes of the conventional cell.", "At its size, the gap in r²SCAN+rVV10 is typically 20 to 40% too narrow, by our tests, and can be under half the real one."]}, "run_times": {"relaxation_and_ground_state": ["The learned potential PET-MAD, first guess at the structure, which DFT may not use (8 atoms): 13 s on 4 vCPUs (AMD EPYC).", "r²SCAN+rVV10 single point, 3 runs (8 atoms): from 10 s (60 k-points) to 16 s (36 k-points, spin-polarised) on 4 vCPUs (Intel Xeon), summing to 41 s.", "r²SCAN+rVV10 relaxation, 2 runs (8 atoms): 12 s (81 k-points, 8 steps) and 26 s (144 k-points, 6 steps) on 16 vCPUs.", "r²SCAN+rVV10 relaxation, 3 runs (8 atoms): from 14 s (36 k-points, 6 steps) to 20 s (24 k-points, 6 steps) on 4 vCPUs (Intel Xeon), summing to 54 s.", "r²SCAN+rVV10 single point with band energies (8 atoms, 96 k-points, bands at 138 k-points): 12 s on 16 vCPUs (Intel Xeon).", "r²SCAN+rVV10 single point with band energies (8 atoms, 96 k-points, bands at 5 k-points): 13 s on 4 vCPUs (Intel Xeon).", "r²SCAN+rVV10+SOC single point with band energies (8 atoms, 60 k-points, bands at 10 k-points): 18 s on 16 vCPUs (Intel Xeon).", "Together these used 26 vCPU-minutes."]}}